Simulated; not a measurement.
{"formula": "LuScO3", "space_group": "P6_3cm", "property": "electric field gradients and quadrupole couplings", "method": {"name": "r²SCAN", "program": "dft", "known_error": "In our tests on 74 crystals, 83 quadrupole couplings of various elements lay typically 10% from the measured ones, and within 25% four times in five, though small ones can be far off."}, "notes": ["The gradients are for atoms at rest. Vzz is the tensor's principal value of largest size. A coupling is the size of eQVzz/h, for the isotope's tabulated quadrupole moment Q (Stone, IAEA, INDC(NDS)-0833, 2021). A site's number counts its element's sites in the structure's order.", "Spin–orbit coupling is left out, which can move the gradients at and beside Lu. In our tests it moved some heavy elements' by next to nothing, and Bi's in Bi₂Se₃ by over half.", "The remaining notes are on the crystal's structure and ground state.", "The gap in r²SCAN is typically 20 to 30% too narrow, by our tests."], "caution": "Some of these results are doubtful; see the notes after them.", "values": {"sites": {"Lu1": {"Vzz_1e21_V_per_m2": 9.24, "asymmetry": 0.0, "isotope": "175Lu", "quadrupole_coupling_size_MHz": 780, "highest_NQR_line_MHz": 167}, "Lu2": {"Vzz_1e21_V_per_m2": 21.3, "asymmetry": 0.0, "isotope": "175Lu", "quadrupole_coupling_size_MHz": 1794, "highest_NQR_line_MHz": 384}, "Sc": {"Vzz_1e21_V_per_m2": -7.04, "asymmetry": 0.0, "Vzz_axis": "along c (towards a neighbouring O)", "isotope": "45Sc", "quadrupole_coupling_size_MHz": 37.4, "highest_NQR_line_MHz": 8.02}, "O1": {"Vzz_1e21_V_per_m2": -2.37, "asymmetry": 0.0, "isotope": "17O", "quadrupole_coupling_size_MHz": 1.47, "highest_NQR_line_MHz": 0.441}, "O2": {"Vzz_1e21_V_per_m2": -2.36, "asymmetry": 0.0, "isotope": "17O", "quadrupole_coupling_size_MHz": 1.46, "highest_NQR_line_MHz": 0.438}, "O3": {"Vzz_1e21_V_per_m2": -1.27, "asymmetry": 0.9, "isotope": "17O", "quadrupole_coupling_size_MHz": 0.784, "highest_NQR_line_MHz": 0.211}, "O4": {"Vzz_1e21_V_per_m2": -1.62, "asymmetry": 0.52, "isotope": "17O", "quadrupole_coupling_size_MHz": 1.01, "highest_NQR_line_MHz": 0.288}}}, "structure": {"cell": {"a": 6.082, "c": 12.086}, "sites": [["Lu", "2a", 0, 0, 0], ["Lu", "4b", "1/3", "2/3", 0.0393], ["Sc", "6c", 0.3336, 0, 0.2729], ["O", "2a", 0, 0, 0.3013], ["O", "4b", "1/3", "2/3", 0.2504], ["O", "6c", 0.3055, 0, 0.1037], ["O", "6c", 0.3623, 0, 0.4405]], "relaxed_in": "r²SCAN", "starting_structure": "a calculated one from the Materials Project"}, "ground_state": {"method": "r²SCAN", "program": "dft", "energy_above_hull_meV_per_atom": 45, "magnetic_order": "none"}, "notes_on_the_results": {"notes": ["Among the atoms of Sc, Vzz lies along 6 different directions.", "Where the asymmetry is near 1, Vzz's sign and axis say little."]}, "run_times": {"this_property": ["r²SCAN single point with electric field gradients (30 atoms, 108 k-points): 48 s on 4 vCPUs (AMD EPYC)."]}}